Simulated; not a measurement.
{"formula": "Na3Y2InO6", "space_group": "C2/m", "property": "spin–orbit splittings at the band edges", "method": {"name": "r²SCAN with spin–orbit coupling", "program": "dft", "known_error": "In our tests on 11 semiconductors with no atom heavier than tellurium, r²SCAN's split-off energies were typically 5% under the measured ones (in Carrier and Wei, arXiv:cond-mat/0403409), while its gaps are usually too narrow, and its spin splittings have had only one test against measurement (Sakano et al., arXiv:1205.3005)."}, "notes": ["The bands, and so the gap, were made self-consistent with spin–orbit coupling, with no atom moved.", "The crystal has an inversion, which with time reversal keeps every level twofold, so no band's spins are split.", "Coordinates of k are in the reciprocal axes of the conventional cell.", "The remaining notes are on the crystal's structure and ground state.", "The gap in r²SCAN is typically 20 to 30% too narrow, by our tests."], "structure": {"cell": {"a": 5.789, "b": 10.032, "c": 5.829, "beta": 109.2}, "sites": [["Na", "2a", 0, 0, 0], ["Na", "4g", 0, 0.3392, 0], ["Y", "4h", 0, 0.167, 0.5], ["In", "2d", 0, 0.5, 0.5], ["O", "4i", 0.2441, 0, 0.7139], ["O", "8j", 0.2348, 0.3366, 0.7153]], "relaxed_in": "r²SCAN", "starting_structure": "a calculated one from the Alexandria database"}, "values": {"r²SCAN_gap_without_the_coupling_eV": 3.87, "r²SCAN_gap_with_the_coupling_eV": 3.87, "valence_top_at": "zone-boundary point k = (0, 1, 0)", "conduction_bottom_at": "Γ", "valence_spin_splitting_meV": 0, "valence_spin_splitting_coefficient_α_eV_Å": 0, "conduction_spin_splitting_meV": 0, "conduction_spin_splitting_coefficient_α_eV_Å": 0}, "ground_state": {"method": "r²SCAN", "program": "dft", "energy_above_hull_meV_per_atom": 30, "magnetic_order": "none"}, "notes_on_the_results": {"notes": ["Without the coupling, neither edge is a threefold level that lies clear of the other bands, so no split-off energy is given."]}, "run_times": {"this_property": ["r²SCAN+SOC single point with band energies (12 atoms, 4×4×4 k-mesh, with a search for the band edges over many further k-points): 11 s on 16 vCPUs (Intel Xeon)."]}}